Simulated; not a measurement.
{"material": "amorphous As₄₆Se₁₉Te₁₉S₁₆", "family": "infrared chalcogenide glasses", "design": {"base": "As", "second": "S", "second_percent": 16, "third": "Te", "third_percent": 19, "fourth": "Se", "fourth_percent": 19}, "nominal_atomic_percent": {"As": 46.0, "S": 16.0, "Se": 19.0, "Te": 19.0}, "method": "One cell of this glass, which learned potentials quenched from the melt and DFT then relaxed. One cell's values scatter about the glass's. The melts were cooled under a load, which was chosen to bring six trial glasses near their measured densities. So fast a quench leaves more disorder than a real glass has, and the composition may really crystallise or unmix. VASP then calculated the cells in r²SCAN+rVV10 at one k-point, without spin. A cell counts as relaxed if no force is over 0.15 eV/Å. A learned potential proposes how the ions follow a strain or a field, and directions in which it slides are pinned. That can leave one cell's modulus a fifth too high. The moduli are Voigt's averages, an upper bound. Neighbours are counted within 0.4 Å of the sum of their covalent radii but not across four-membered rings, and their means are over the atoms. The mean bond length averages each kind of bond's median. The formation energy is from the elements' crystals and molecules, whose runs had their own cutoff and k-meshes, with no correction. The electrons' responses are plain r²SCAN's. The spectrum is of independent electrons on a finer mesh, with the empty bands raised by HSE06's shift. Tauc's line is fitted where α is 100,000 to 400,000 per cm. The index is at 1550 nm, from that spectrum alone. The index leaves out the defects' absorption, below the Tauc gap or under 0.25 eV in r²SCAN. A nearly gapless cell's index can be a fifth from the others'.", "check_against_measurements": {"summary": "Against measurements on chalcogenide films and glasses, this method's mean error, and its root-mean-square error in a change, were: density 3% low and 4% (32 cases, and 1 with no value); Young's modulus 14% low and 20% (32 cases); index 7% high and 11% (18 cases); dielectric constant κ 4% high and 24% (8 cases, and 2 with no value); Tauc gap 22% low and 29% (27 cases). Over amorphous materials of all sorts, they were 1% high and 2% for 50 bond lengths, and 1% high and 13% for 53 coordination numbers. Between like materials the Tauc gap did no better than predicting no change. There were too few cases to judge dielectric constant κ. No formation energy or thermal conductivity was compared.", "properties": {"density": {"bar": "met", "least_change_taken_as_resolved": "10%"}, "Young's modulus": {"bar": "missed, with an error in a change of 20%, against a bar of 13% and 44% for predicting no change", "least_change_taken_as_resolved": "22%"}, "refractive index": {"bar": "missed, with an error in a change of 11%, against a bar of 3.5% and 22% for predicting no change", "least_change_taken_as_resolved": "13%"}, "mean bond length": {"bar": "missed, with an error in a change of 2.7% among films, against a bar of 2% and 22% for predicting no change", "least_change_taken_as_resolved": "4%"}, "mean coordination number": {"bar": "missed, with an error in a change of 13% (15% among films), against a bar of 10% and 69% for predicting no change", "least_change_taken_as_resolved": "17%"}}, "failed": {"Tauc gap, between like materials": "an error in a change of 29%, against a bar of 9% and 24% for predicting no change"}}, "atoms_in_the_cell": {"As": 46, "S": 16, "Se": 19, "Te": 19}, "density_g_per_cm3": 4.448, "youngs_modulus_gpa": 13.455, "mean_coordination": 2.48, "mean_bond_length_angstrom": 2.463, "formation_energy_ev_per_atom": 0.014, "static_dielectric_constant": 13.562, "refractive_index": 3.15, "tauc_gap_ev": 1.224, "bulk_modulus_gpa": 14.36, "shear_modulus_gpa": 5.006, "electronic_dielectric_constant": 9.272, "hse06_gap_between_levels_at_gamma_ev": 1.326, "failures": [], "structure_from_the_learned_potential": {"cubic_cell_side_angstrom": 14.271, "positions_angstrom": {"As": [[11.654, 7.259, 8.324], [10.996, 12.109, 11.848], [3.671, 4.543, 3.198], [6.479, 2.786, 10.008], [0.599, 3.577, 1.078], [7.854, 13.159, 6.967], [1.605, 4.491, 6.456], [2.051, 9.765, 12.336], [6.906, 8.466, 7.142], [5.754, 0.458, 9.582], [12.727, 12.54, 2.622], [1.189, 12.571, 6.905], [12.88, 3.807, 7.914], [13.819, 9.4, 0.389], [4.146, 4.626, 9.086], [1.53, 6.827, 13.567], [3.367, 10.811, 1.962], [0.494, 13.942, 2.183], [4.382, 3.428, 11.27], [10.424, 3.847, 8.477], [13.101, 11.309, 9.081], [8.691, 6.899, 10.595], [10.113, 4.85, 2.057], [4.888, 7.894, 4.151], [12.449, 1.049, 13.342], [10.536, 11.654, 5.135], [2.764, 2.608, 0.249], [1.639, 3.12, 3.302], [5.236, 12.413, 4.622], [10.675, 13.543, 8.519], [10.878, 9.125, 2.424], [1.893, 6.921, 6.24], [8.713, 0.788, 8.339], [4.231, 10.795, 6.28], [8.076, 0.777, 12.97], [13.446, 1.558, 1.315], [10.557, 4.805, 12.884], [4.98, 7.578, 11.284], [13.382, 9.345, 6.272], [9.63, 2.326, 6.652], [9.548, 2.692, 0.905], [0.649, 12.658, 0.052], [8.351, 7.171, 3.923], [6.128, 1.453, 0.077], [11.939, 1.618, 3.346], [6.334, 11.778, 0.177]], "S": [[9.933, 1.132, 2.501], [0.699, 7.986, 11.784], [9.219, 13.473, 5.153], [11.649, 5.405, 0.496], [3.1, 8.474, 13.896], [3.089, 1.645, 2.326], [11.023, 14.047, 10.719], [5.547, 6.329, 9.452], [11.238, 8.951, 6.871], [5.917, 10.417, 7.747], [3.311, 12.301, 7.724], [3.183, 12.343, 3.686], [11.552, 9.36, 0.277], [0.099, 7.314, 1.021], [0.367, 12.978, 8.969], [12.576, 12.743, 4.869]], "Se": [[8.903, 6.538, 12.953], [8.278, 2.677, 11.536], [13.213, 11.072, 11.449], [11.348, 13.237, 13.969], [9.089, 11.713, 8.463], [3.756, 4.737, 0.608], [7.236, 3.291, 1.164], [2.775, 6.806, 3.547], [9.908, 5.923, 7.336], [7.682, 9.274, 5.0], [13.826, 7.042, 5.702], [10.632, 8.315, 10.306], [0.175, 9.373, 8.467], [8.761, 8.167, 1.786], [5.697, 10.268, 1.976], [6.28, 6.352, 2.958], [9.826, 11.275, 2.854], [5.126, 7.006, 6.384], [3.726, 3.776, 5.871]], "Te": [[3.265, 12.492, 14.118], [6.835, 13.307, 11.486], [6.761, 13.857, 1.814], [3.305, 1.273, 10.265], [4.681, 0.349, 6.001], [1.722, 5.707, 8.911], [1.437, 0.856, 6.135], [11.802, 4.149, 3.92], [14.231, 3.863, 11.988], [0.584, 0.299, 12.55], [12.471, 5.923, 11.385], [6.297, 1.954, 4.309], [7.141, 8.982, 10.999], [13.589, 2.182, 9.792], [14.182, 10.345, 2.818], [8.647, 10.942, 13.878], [3.771, 9.731, 10.362], [12.909, 1.481, 6.653], [7.393, 3.656, 6.153]]}}, "structure_relaxed_by_dft": {"cubic_cell_side_angstrom": 14.331, "positions_angstrom": {"As": [[11.668, 7.21, 8.309], [10.893, 12.215, 11.978], [3.559, 4.537, 3.296], [6.402, 2.746, 9.99], [0.407, 3.614, 1.186], [7.942, 13.083, 7.141], [1.599, 4.84, 6.408], [1.946, 9.822, 12.251], [7.009, 8.472, 7.169], [5.761, 0.382, 9.624], [12.866, 12.506, 2.7], [1.433, 12.634, 7.009], [13.059, 3.627, 7.999], [13.906, 9.418, 0.463], [4.036, 4.461, 9.138], [1.439, 6.868, 13.511], [3.447, 10.909, 2.019], [0.543, 13.996, 2.331], [4.336, 3.29, 11.327], [10.567, 3.678, 8.483], [13.194, 11.533, 9.068], [8.662, 6.852, 10.585], [10.154, 4.795, 2.216], [5.032, 7.986, 4.219], [12.543, 0.906, 13.424], [10.439, 11.658, 5.041], [2.574, 2.86, 0.161], [1.592, 2.994, 3.327], [5.473, 12.51, 4.547], [10.713, 13.865, 8.821], [10.854, 9.251, 2.425], [1.925, 7.246, 5.934], [8.615, 0.829, 8.358], [4.454, 10.908, 6.236], [8.128, 0.868, 12.987], [13.459, 1.484, 1.385], [10.471, 4.859, 13.073], [4.876, 7.509, 11.19], [13.211, 9.454, 6.255], [9.64, 2.253, 6.61], [9.747, 2.613, 1.025], [0.769, 12.665, 0.219], [8.382, 7.161, 3.886], [6.202, 1.524, 0.044], [12.036, 1.592, 3.489], [6.401, 11.91, 0.212]], "S": [[9.974, 1.179, 2.759], [0.442, 8.128, 11.863], [9.17, 13.498, 5.24], [11.533, 5.579, 0.607], [3.003, 8.533, 13.821], [3.055, 1.714, 2.107], [10.754, 14.276, 11.061], [5.505, 6.174, 9.456], [11.105, 8.783, 6.772], [6.07, 10.429, 7.782], [3.59, 12.424, 7.7], [3.378, 12.537, 3.692], [11.631, 9.444, 0.317], [0.117, 7.304, 1.012], [0.681, 12.909, 9.112], [12.512, 12.758, 4.912]], "Se": [[8.852, 6.644, 12.953], [8.274, 2.7, 11.442], [13.201, 11.312, 11.424], [11.465, 13.164, 14.135], [9.472, 11.8, 8.563], [3.525, 5.009, 0.676], [7.424, 3.333, 1.108], [2.788, 6.927, 3.59], [10.035, 5.744, 7.315], [7.611, 9.267, 4.941], [13.883, 7.245, 5.527], [10.615, 8.268, 10.274], [14.25, 9.406, 8.452], [8.795, 8.186, 1.765], [5.755, 10.322, 1.954], [6.274, 6.371, 2.927], [9.82, 11.438, 2.707], [5.208, 7.001, 6.43], [3.724, 4.004, 5.919]], "Te": [[3.409, 12.481, 14.19], [6.868, 13.37, 11.609], [6.941, 14.023, 1.783], [3.296, 1.129, 10.259], [5.091, 0.386, 5.972], [1.68, 5.551, 9.013], [1.577, 0.896, 6.244], [11.979, 4.155, 3.971], [14.191, 3.825, 12.13], [0.678, 0.252, 12.781], [12.418, 5.862, 11.538], [6.462, 2.108, 4.205], [7.052, 8.912, 10.897], [13.624, 2.072, 9.984], [0.018, 10.337, 2.9], [8.647, 10.93, 13.85], [3.61, 9.614, 10.21], [13.183, 1.336, 6.642], [7.554, 3.776, 6.114]]}}, "run_times": ["melt and quench on a learned NEP in LAMMPS, and an anneal on PET-MAD-S 1.6, 6 runs (100 atoms): 1,164 to 1,198 s each on 4 vCPUs (AMD EPYC).", "r²SCAN+rVV10 relaxation in VASP, 6 runs (100 atoms): 826 to 1,641 s each on 16 vCPUs (AMD EPYC).", "r²SCAN response to a field in VASP, 4 runs (100 atoms): 2,037 to 7,406 s each on 16 vCPUs (AMD EPYC).", "r²SCAN+rVV10 force constants in VASP, 4 runs (100 atoms): 490 to 729 s each on 16 vCPUs (AMD EPYC, Intel Xeon).", "r²SCAN+rVV10 elastic constants in VASP, 6 runs (100 atoms): 923 to 1,245 s each on 16 vCPUs (AMD EPYC).", "HSE06 levels in VASP, 4 runs (100 atoms): 208 to 259 s each on 16 vCPUs (AMD EPYC).", "r²SCAN optical spectrum in VASP, 4 runs (100 atoms): 565 to 2,034 s each on 16 vCPUs (AMD EPYC, Intel Xeon)."]}